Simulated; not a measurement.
{"formula": "TeO2", "space_group": "P4_12_12", "property": "lattice thermal conductivity", "of": {"temperature_K": 300}, "method": {"name": "the phonons' Boltzmann equation with three-phonon, four-phonon and isotope scattering, and wave-like tunnelling between branches, on forces from r²SCAN", "program": "The DFT code, phono3py 4.13 and FourPhonon 1.3, with our own scripts for the force constants", "known_error": "In our test of r²SCAN near 300 K on 44 crystals that are bonded in three dimensions, it lay typically 13% above single crystals' measured values and 50% above polycrystals', and one in ten was off by a factor of 2."}, "notes": ["The conductivity is a mean over directions, for the perfect lattice as it is at 0 K, whether or not that survives to this temperature.", "The force constants were fitted to the forces in 118 randomly displaced supercells, with Born charges found by perturbation theory with r²SCAN.", "The strongest bonds set the cubic forces' share, which says little of a loosely held atom.", "The carriers' medians are weighted by the heat that each mode carries, and that of the free path needn't be the product of the other two. These medians follow whichever modes still carry the heat, so more scattering can raise them.", "Branches are counted from the lowest at each wavevector.", "The phonons' mesh has 847 wavevectors, and a listed mode's share of the heat is that of all its equivalent wavevectors together. The modes nearest Γ also stand for the longer waves that the mesh misses, so their shares, and those of the lowest frequencies, depend on the mesh.", "Tunnelling between branches is in the conductivity, and is left out of the shares of the heat and of the medians. Tunnelling isn't calculated again for any figure in grains, with one isotope or without four-phonon scattering.", "The grains' walls are taken to scatter every phonon.", "Wavevectors q are in the reciprocal axes of the conventional cell.", "The values leave out spin–orbit coupling.", "The remaining notes are on the crystal's structure and ground state.", "The gap in r²SCAN is typically 20 to 30% too narrow, by our tests."], "values": {"conductivity_W_per_m_K": 3.3, "conductivity_by_axis_W_per_m_K": {"a": 3.2, "b": 3.2, "c": 3.4}, "isotopically_pure_conductivity_W_per_m_K": 3.3, "conductivity_in_100_nm_grains_W_per_m_K": 2.6, "lattice_thermal_diffusivity_mm2_per_s": 1.5, "isochoric_heat_capacity_MJ_per_m3_K": 2.2, "heat_carriers": {"median_free_path_nm": 19, "median_speed_km_per_s": 2.1, "median_lifetime_ps": 9.0, "percent_of_heat_capacity_that_carries_half_the_heat": 1.7}, "frequency_below_which_heat_is_carried_cm-1": {"50%": 49, "90%": 242}, "percent_of_heat_by_frequency_cm-1": {"0 to 50": 51, "50 to 100": 30, "100 to 150": 4, "150 to 200": 2, "200 to 250": 3, "250 to 300": 3, "300 to 350": 2, "over 350": 4}, "percent_of_heat_by_branch": {"1": 30, "2": 22, "3": 20, "4": 2, "5": 5, "6": 3, "7 to 36": 18}, "modes_that_carry_the_most_heat": [{"branch": 2, "at": "q = (1/11, 0, 0)", "equivalent_wavevectors": 4, "frequency_cm-1": 19, "speed_km_per_s": 3.0, "lifetime_ps": 44, "percent_of_heat": 2.8}, {"branch": 3, "at": "q = (1/11, 0, 1/7)", "equivalent_wavevectors": 8, "frequency_cm-1": 31, "speed_km_per_s": 3.4, "lifetime_ps": 20, "percent_of_heat": 2.8}, {"branch": 1, "at": "q = (1/11, 0, 0)", "equivalent_wavevectors": 4, "frequency_cm-1": 13, "speed_km_per_s": 2.1, "lifetime_ps": 71, "percent_of_heat": 2.3}, {"branch": 1, "at": "q = (1/11, 0, 1/7)", "equivalent_wavevectors": 8, "frequency_cm-1": 18, "speed_km_per_s": 2.2, "lifetime_ps": 40, "percent_of_heat": 2.1}, {"branch": 2, "at": "q = (1/11, 0, 1/7)", "equivalent_wavevectors": 8, "frequency_cm-1": 24, "speed_km_per_s": 2.6, "lifetime_ps": 23, "percent_of_heat": 1.8}, {"branch": 3, "at": "q = (1/11, 1/11, 0)", "equivalent_wavevectors": 4, "frequency_cm-1": 37, "speed_km_per_s": 3.8, "lifetime_ps": 21, "percent_of_heat": 1.8}, {"branch": 3, "at": "q = (0, 0, 1/7)", "equivalent_wavevectors": 2, "frequency_cm-1": 24, "speed_km_per_s": 3.7, "lifetime_ps": 38, "percent_of_heat": 1.8}, {"branch": 3, "at": "q = (1/11, 1/11, 1/7)", "equivalent_wavevectors": 8, "frequency_cm-1": 41, "speed_km_per_s": 3.3, "lifetime_ps": 15, "percent_of_heat": 1.7}], "heat_capacity_weighted_anharmonic_linewidth_percent_of_frequency": 3.1, "cubic_forces_at_classical_thermal_displacements_percent_of_harmonic": 15, "four_phonon_percent_of_heat_carrying_phonons_scattering": 7, "tunnelling_percent_of_conductivity": 11}, "measured": ["Measured: thermal conductivity 3 W/(m K) (paratellurite, single crystal).", "Measured: thermal conductivity 3 W/(m K) (paratellurite, in the basal plane)."], "structure": {"cell": {"a": 4.845, "c": 7.7}, "sites": [["Te", "4a", 0.0299, 0.0299, 0], ["O", "8b", 0.1392, 0.2618, 0.1841]], "relaxed_in": "r²SCAN", "starting_structure": "a measured one from the Crystallography Open Database"}, "ground_state": {"method": "r²SCAN", "program": "dft", "energy_above_hull_meV_per_atom": 0, "magnetic_order": "none"}, "notes_on_the_results": {"notes": ["The conductivity would be 7% higher without four-phonon scattering, and 1% higher in the relaxation-time approximation.", "Our own correction for the longest sound waves, which phono3py's mesh samples poorly, gives 9% of the conductivity.", "A separate calculation of its harmonic spectrum, by frozen waves, found no imaginary mode at its own wavevectors."]}, "run_times": {"this_property": ["Drawing of randomly displaced supercells: 1 s on 4 vCPUs (Intel Xeon).", "r²SCAN single point, 56 runs: from 11 s (36 atoms, 2×2×2 k-mesh) to 47 s (60 atoms, 4 k-points) on 4 vCPUs, summing to 20 min.", "r²SCAN single point, 66 runs: from 7 s (48 atoms, 2×2×2 k-mesh) to 49 s (60 atoms, 6 k-points) on 16 vCPUs, summing to 15 min.", "r²SCAN DFPT permittivity and Born charges with their ground state (12 atoms, 75 k-points, 144-point k-mesh for the field's response in a reduced basis): 63 s on 16 vCPUs (Intel Xeon).", "phono3py and FourPhonon, phonon Boltzmann transport with three-phonon scattering and randomly sampled four-phonon processes, after a fit of force constants to given forces (12 atoms, 847 three-phonon q-points): 3.5 min on 16 vCPUs (Intel Xeon).", "Together these used 6.6 vCPU-hours."]}}